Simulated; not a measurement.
{"formula": "La2CuPtO6", "space_group": "P2_1/c", "property": "relaxed structure and formation energy", "method": {"name": "r²SCAN+U (U = 3 eV on Cu)", "program": "our DFT code", "known_error": "On oxides, oxysalts and halides of mono- and divalent Cu in our tests, each left out of the fit of its elements' energies, it missed measured formation enthalpies by 0.02 eV per atom on average. Its competing phases and elements may have used one too. Put on one zero, their energies agreed within 0.13 meV per atom in nine of ten, but about one magnetic run in fifty ended in another state."}, "notes": ["A learned potential took the relaxation's first steps, and DFT finished it. No distortion of lower symmetry was looked for, except any that an order of spins or orbitals brings, so the crystal may be unstable against one.", "The values with spin–orbit coupling rest on a further run, with no atom moved and the spins started along c. All the others leave it out. In our tests on six compounds, our DFT code and VASP differed by 0.01 eV per atom on average in the coupling's effect on the formation energy.", "The hull is built from a list of measured and predicted phases of these elements, in the same method. Most of those were relaxed by a learned potential and then loosely by DFT, which in a few left the potential's cell as it was.", "The energies of the metals with a U, and of O₂, F₂ and Cl₂, each have a shift that is fitted to measured formation enthalpies.", "A label such as O1 counts that element's sites, in the structure's order.", "The formation energy is relative to double hcp La, Cu's fitted energy, fcc Pt and O₂'s fitted energy.", "In our tests on ten oxides and oxychlorides of divalent Cu, the gap in r²SCAN with a U missed measured ones by 0.4 eV on average, and was from 1.0 too narrow to 0.4 too wide.", "r²SCAN+U can choose the wrong magnetic order, or give one to a crystal that really has none.", "Where Cu is beyond divalent, the gap and the moments can be false: r²SCAN with a U gave both to LaCuO₃, whose films are paramagnetic metals (Wang et al., arXiv:2504.07369, 2025)."], "caution": "Some of these results are doubtful; see the notes after them.", "values": {"formation_energy_eV_per_atom": -2.346, "energy_above_hull_meV_per_atom": 0, "band_gap_eV": 0.83, "gap_is_direct": true, "least_direct_gap_eV": 0.83, "density_g_per_cm3": 8.31, "volume_Å3_per_atom": 12.64, "magnetic_order": "ferromagnetic", "kind_of_order_is_decided_in_this_method": true, "net_moment_μB_per_formula_unit": 1.0, "formation_energy_with_spin_orbit_eV_per_atom": -2.356, "band_gap_with_spin_orbit_eV": 0.74, "dimensions_of_bonding": 3, "is_polar": false, "nearest_neighbours_Å": {"Cu–O": 1.95, "Pt–O": 2.03, "La–O": 2.42}, "neighbours": {"La": "8 O at 2.42 to 2.71 Å [1 more O at 3.29 Å]", "Cu": "6 O (2 at 1.95, 2 at 2.16 and 2 at 2.17 Å) [CuO₆ octahedron, uneven bonds]", "Pt": "6 O (4 at 2.03 and 2 at 2.04 Å) [PtO₆ octahedron]", "O1": "1 Cu at 1.95 Å, 1 Pt at 2.03 Å (Cu–O–Pt 149°) and 2 La at 2.43 and 2.50 Å", "O2": "1 Pt at 2.03 Å, 1 Cu at 2.16 Å and 3 La (1 at 2.42, 1 at 2.66 and 1 at 2.71 Å)", "O3": "1 Pt at 2.04 Å, 1 Cu at 2.17 Å (Pt–O–Cu 150°) and 3 La (1 at 2.45, 1 at 2.64 and 1 at 2.69 Å)"}, "shortest_distances_of_other_pairs_Å": {"La–Pt": 3.22, "La–Cu": 3.22, "Cu–Pt": 3.83, "La–La": 3.89}, "lowest_mixture_of_other_formulas": [{"formula": "La5Pt2O12", "space_group": "C2/m", "share_of_atoms": 0.633, "formation_energy_eV_per_atom": -2.815, "structure_is_from": "Alexandria"}, {"formula": "CuO", "space_group": "C2/c", "share_of_atoms": 0.2, "formation_energy_eV_per_atom": -0.813, "structure_is_from": "the Materials Project"}, {"formula": "La2Pt2O5", "space_group": "P4_2/m", "share_of_atoms": 0.086, "formation_energy_eV_per_atom": -2.462, "structure_is_by_analogy": true}, {"formula": "La3Pt3O11", "space_group": "Pn-3", "share_of_atoms": 0.081, "formation_energy_eV_per_atom": -2.187, "structure_is_from": "the Materials Project"}], "energy_above_that_mixture_meV_per_atom": -12}, "structure": {"cell": {"a": 5.628, "b": 5.865, "c": 9.464, "beta": 125.98}, "sites": [["La", "4e", 0.2632, 0.0594, 0.75], ["Cu", "2a", 0, 0, 0], ["Pt", "2d", 0.5, 0, 0.5], ["O", "4e", 0.1537, 0.0268, 0.2454], ["O", "4e", 0.2522, 0.6953, 0.0452], ["O", "4e", 0.3553, 0.2113, 0.0466]], "relaxed_in": "r²SCAN+U (U = 3 eV on Cu)", "before_relaxation": {"source": "a calculated one from the Alexandria database", "space_group": "P2_1/c", "cell": {"a": 5.622, "b": 5.991, "c": 9.521, "beta": 125.92}, "sites": [["La", "4e", 0.2673, 0.0693, 0.7498], ["Cu", "2a", 0, 0, 0], ["Pt", "2d", 0.5, 0, 0.5], ["O", "4e", 0.1458, 0.0321, 0.2449], ["O", "4e", 0.2464, 0.6898, 0.0474], ["O", "4e", 0.3651, 0.2071, 0.0494]]}}, "notes_on_the_results": {"notes": ["Through its 8 O, La shares faces with 1 Cu and 1 Pt, edges with 4 La, 2 Cu and 2 Pt, and corners with 6 La, 1 Cu and 1 Pt. Through its 6 O, Cu shares faces with 2 La, edges with 4 La, and corners with 2 La and 6 Pt. Through its 6 O, Pt shares faces with 2 La, edges with 4 La, and corners with 2 La and 6 Cu.", "Another structure of this formula, one built by analogy with a form of La₂CuSnO₆, in space group P2_1/m, lies 2 meV per atom below the crystal, which counts as a tie, and has nearly the same volume.", "Occupations of the d shells' natural orbitals, out of 1 for each spin, with U = 3 eV on Cu: Cu, majority 1.00 × 3, 0.99, 0.98 and minority 1.00 × 2, 0.99, 0.98, 0.35.", "The electrons with a U may settle in several states, and this is the lowest that a search found in this cell.", "The band gap is direct, at the zone-boundary point k = (0.5, 0.5, −0.5). Both edges of the gap belong to the minority spin. Here k is in the reciprocal axes of the conventional cell."]}, "run_times": {"relaxation_and_ground_state": ["The learned potential PET-MAD, first guess at the structure, which DFT may not use (20 atoms): 18 s on 4 vCPUs (AMD EPYC).", "Our DFT code, r²SCAN+U single point, 5 runs (20 atoms): from 14 s (24 k-points, spin-polarised, light settings) to 24 s (36 k-points, spin-polarised) on 4 vCPUs (AMD EPYC), summing to 91 s.", "Our DFT code, r²SCAN+U single point, 19 runs (spin-polarised): from 12 s (20 atoms, 72 k-points, light settings) to 2.6 min (80 atoms, 48 k-points) on 16 vCPUs (AMD EPYC), summing to 13 min.", "Our DFT code, r²SCAN+U search for the lowest filling of the orbitals, 2 runs (20 atoms, 12 k-points, spin-polarised, light settings): 18 to 43 s each on 4 vCPUs (AMD EPYC).", "Our DFT code, r²SCAN+U relaxation (20 atoms, 72 k-points, spin-polarised, 6 steps): 28 s on 16 vCPUs (AMD EPYC).", "Our DFT code, r²SCAN+U single point with band energies, 3 runs (20 atoms, spin-polarised): from 19 s (54 k-points, bands at 13 k-points) to 60 s (192 k-points, bands at 162 k-points) on 16 vCPUs (AMD EPYC), summing to 1.7 min.", "Our DFT code, r²SCAN+U+SOC single point with band energies (20 atoms, 54 k-points, bands at 13 k-points): 2.8 min on 16 vCPUs (AMD EPYC).", "Together these used 4.9 vCPU-hours."]}}